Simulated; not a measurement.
{"formula": "Fe3IrPt4", "space_group": "Pmma", "property": "plasma frequency and Fermi velocity", "method": {"name": "r²SCAN", "program": "The DFT code and BoltzTraP2 26.3.1", "known_error": "In our tests on 28 metals, its plasma frequencies missed the measured ones by 13% in the median and were mostly too high, most of all in the magnets Fe and FeSn, at 1.7 and 2.6 times the measured."}, "notes": ["BoltzTraP2 interpolated the bands from 2784 irreducible k-points. The sums over the Fermi surface are at 300 K, without spin–orbit coupling. The plasma frequency is Drude's, unscreened. All electrons are taken to have one mean free path λ, which isn't calculated. Correlations that make electrons heavier are left out.", "These are the figures of the magnetic order that is given, and can change much with that order.", "The remaining notes are on the crystal's structure and ground state.", "r²SCAN puts the magnetic metals Cr, Fe and Co too low in energy beside many of their compounds, so one that has been made can seem unstable, most of all where that element is among its competing phases.", "r²SCAN can give a metal moments that are too large, or that the real one lacks, and can choose the wrong order."], "values": {"plasma_frequency_eV": 3.34, "rms_fermi_velocity_1e5_m_per_s": 3.24, "resistivity_times_mean_free_path_1e-16_ohm_m2": 16.4, "lowest_plasma_frequency_eV": 2.73, "highest_plasma_frequency_eV": 4.08, "resistivity_times_mean_free_path_along_best_axis_1e-16_ohm_m2": 12.5, "resistivity_times_mean_free_path_along_worst_axis_1e-16_ohm_m2": 20.2, "spin_polarisation_of_current_percent": 29}, "structure": {"cell": {"a": 8.869, "b": 5.41, "c": 4.718}, "sites": [["Fe", "2a", 0, 0, 0], ["Fe", "2e", 0.25, 0, 0.3293], ["Fe", "2f", 0.25, 0.5, 0.3224], ["Ir", "2b", 0, 0.5, 0], ["Pt", "4h", 0, 0.2487, 0.5], ["Pt", "4k", 0.25, 0.2517, 0.8373]], "relaxed_in": "r²SCAN", "starting_structure": "a calculated one from the Alexandria database"}, "ground_state": {"method": "r²SCAN", "program": "dft", "energy_above_hull_meV_per_atom": 45, "magnetic_order": "ferromagnetic"}, "notes_on_the_results": {"notes": ["The plasma frequency is 4.08 eV along b, 3.05 along c and 2.73 along a, with a root mean square of 3.34.", "The resistivity times λ is 12.5 × 10⁻¹⁶ Ω m² along b, 18.6 along c and 20.2 along a, with a harmonic mean of 16.4.", "The mean plasma frequency is 2.68 eV for the majority spin and 1.99 eV for the minority spin, which add in squares. In these sums the two spins have 0.25 and 0.32 states per eV and atom, with root-mean-square velocities of 3.93 and 2.58 × 10⁵ m/s. With one relaxation time, the current's spin polarisation is 29%, in favour of the majority spin."]}, "run_times": {"this_property": ["r²SCAN single point with band energies, 29 runs (16 atoms, 392 k-points, spin-polarised): from 27 s (bands at 214 k-points) to 2.5 min (bands at 215 k-points) on 16 vCPUs, summing to 28 min.", "BoltzTraP2, band interpolation and Boltzmann transport, 5 runs (16 atoms): from 5 s (22 bands, 72 irreducible k-points) to 55 s (23 bands, 2,784 irreducible k-points) on 4 vCPUs (AMD EPYC), summing to 91 s.", "Together these used 7.7 vCPU-hours."]}}